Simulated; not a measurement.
{"material": "amorphous SiO₂/largely crystalline HfO₂ with an oxide layer of Ta, at 10.9×10¹⁴ cations/cm²", "family": "thinner and thicker dipole layers between amorphous silica and largely crystalline hafnia", "design": {"dopant": "Ta", "codopant": null, "share": 50, "cations": 12}, "added_cations_1e14_per_cm2": {"Ta": 10.88}, "method": "Learned potentials made this structure. NEP89 quenched the two films, and PET-MAD relaxed them, and then, with every mass set to 25 u, melted the middle of the stack at 5000 K, held it at 3200 K for 4.5 ps, cooled it to 1400 K in 9 ps and then to 100 K, and relaxed it. r²SCAN at 500 eV (PAW, Γ point, dipole correction) then relaxed it for up to 12 steps, towards 0.12 eV/Å. Atoms tagged 0 stayed where the potentials put them, and those tagged 2 moved as one body. The undoped stacks' and crystalline oxides' values were calculated beforehand in the DFT code, with the same PAW files. A threshold shift is the vacuum step of a blank, which is the same stack with a layer of HfO₂, less this stack's. The blank's layer has as many cations as this one. What HSE06 adds to the blank is taken from a blank with eight. No cell was tested for whether bonds still join the silica to the hafnia.", "check_against_measurements": "At this dose the method failed its check. With La, Al and Y, mean shifts from the blank were 0.37 V off, where predicting no shift gives 0.29, though the three came out in the measured order. From the stack with no layer, which wasn't the check's zero, they were 0.20 V off. The measured values were interpolated or scaled from other doses, and the other elements and quantities are unchecked at this one. Measured with Ta alone, in other stacks: about +0.1 V from a cap of unknown dose (Sato et al., VLSI Symposium 2008).", "limits": "There is no silicon channel, gate metal or fixed charge, and the layer was put at the interface by hand. The potentials have no explicit long-range electrostatics. PET-MAD's energies favour large dipoles more than r²SCAN's do, so it probably exaggerates differences between layers. The slab's free faces can set its gap. The melt's height is fixed by an assumed volume for each oxide, which the added thickness mostly repeats.", "note": "This is one small glass. Its step scatters from glass to glass by 0.6 to 1.2 V, depending on the layer, so only the mean of many is a prediction. A state's shares are as the DFT code divides it among the atoms, and another division would give other shares.", "zero_of_the_shifts": "The blank only adds HfO₂ to HfO₂, which should shift nothing, yet its vacuum step lies 0.41 ± 0.05 V from that of the stack with no layer, for an unknown cause. So the zero of these shifts is unsure by about that much, and those from the blank were mostly more negative than the measured ones. This layer's mean shift is negative from the blank and positive from the stack with no layer, so the calculation doesn't show which way it moves a threshold.", "threshold_shift_of_all_cells_V": {"mean": -0.365, "standard_error": 0.061, "cells": 128, "mean_from_the_stack_with_no_layer": 0.045}, "r2SCAN": {"vacuum_step_hafnia_less_silica_eV": -0.983, "slab_gap_eV": 3.621, "highest_filled_state_shares": {"O": 0.95, "Si": 0.0, "Hf": 0.03, "Ta": 0.01}, "lowest_empty_state_shares": {"O": 0.34, "Si": 0.0, "Hf": 0.01, "Ta": 0.65}, "threshold_shift_V": -1.104, "largest_force_left_eV_per_angstrom": 0.327, "dopants": {"Ta": {"effective_coordination_number": 5.33, "oxygen_bond_angstrom": 1.962, "share_of_its_oxygens_on_Si": 0.14, "share_of_its_oxygens_on_Hf": 0.49}}, "Si_O_Si_bridges": 45, "oxygens_on_one_Si": 6, "O_O_bonds": 0}, "structure_from_the_learned_potentials": {"cell_angstrom": [10.5, 10.5, 31.0], "elements": "O O Si O Si O O O O O Si Si O O O O O O O Si O O Si O O O O O Si O O O O Si O Si O Si O O Si O O O Si O O O Si O Si Si Si Si Si O O O O O O O O O Si Si Si Si O Si O Si O O O Hf O O O O O O O Hf Hf O O O O O Hf Hf O O O O O O Hf Hf O O Hf O Hf O O Hf Hf O Hf Hf O O Hf O Hf O O Hf O O O O O O Hf O Hf O O Hf O O O Hf O Hf Hf O O Hf Hf O Ta O Ta Ta O O O O O Ta O Ta O O O O O Ta O O O Ta Ta O Ta O O O Ta O O O O Ta O O O O Ta O O O", "tags": "111011001000011111000100110010101011101010011011010000000011000001111111212212121112222111212211112111111221122112221222212122221122111211222112111111111111111111111111111111111111111111", "positions_angstrom": [[2.448, 3.847, 12.164], [10.179, 4.693, 9.307], [2.34, 0.318, 9.292], [2.556, 7.418, 8.539], [2.73, 3.532, 13.724], [8.538, 0.554, 16.33], [2.048, 0.667, 7.712], [3.734, 3.728, 5.779], [1.414, 9.557, 9.697], [0.396, 8.59, 7.495], [4.088, 7.032, 8.189], [5.14, 9.681, 6.66], [4.251, 5.845, 7.102], [3.291, 2.017, 13.653], [1.424, 3.747, 14.658], [7.876, 4.139, 12.214], [0.153, 7.324, 9.67], [0.697, 5.67, 11.536], [7.866, 5.01, 7.39], [4.957, 4.532, 6.463], [5.914, 10.472, 7.862], [8.283, 10.433, 9.042], [1.022, 4.642, 8.353], [4.654, 8.32, 7.399], [7.949, 1.916, 10.81], [6.25, 9.308, 10.105], [7.579, 8.41, 7.691], [7.849, 2.363, 8.129], [0.332, 1.509, 10.892], [9.134, 9.117, 5.618], [3.932, 4.462, 14.414], [1.551, 3.405, 7.441], [7.025, 4.364, 9.744], [1.189, 8.236, 8.843], [3.205, 10.032, 14.003], [10.12, 5.976, 10.352], [4.452, 8.319, 11.502], [7.139, 3.821, 8.209], [3.387, 6.06, 11.498], [9.204, 5.132, 5.247], [2.163, 5.076, 11.162], [6.347, 9.361, 5.585], [3.873, 10.435, 5.987], [2.183, 4.802, 9.528], [4.816, 9.722, 10.769], [7.524, 7.031, 5.504], [6.082, 6.044, 11.656], [1.897, 1.422, 10.433], [2.306, 0.413, 6.129], [3.847, 10.296, 9.582], [7.704, 5.474, 5.841], [7.001, 9.549, 8.685], [0.225, 5.644, 5.634], [2.143, 3.384, 5.899], [7.676, 8.526, 6.065], [5.615, 3.677, 7.68], [6.231, 4.824, 5.435], [2.024, 1.841, 5.395], [4.96, 6.688, 9.474], [10.118, 1.566, 9.431], [0.423, 7.21, 5.178], [0.58, 5.734, 7.228], [1.295, 9.807, 5.463], [1.266, 4.502, 5.07], [0.193, 8.676, 5.903], [4.75, 6.781, 11.078], [7.353, 5.197, 11.087], [8.508, 1.482, 9.336], [8.604, 6.204, 10.838], [8.647, 2.732, 12.058], [4.685, 0.364, 11.906], [4.204, 0.707, 13.411], [9.24, 6.802, 24.095], [9.188, 4.598, 16.01], [7.49, 9.555, 25.869], [5.743, 8.266, 25.489], [5.688, 0.424, 20.483], [2.244, 4.282, 23.906], [5.792, 8.098, 20.059], [3.994, 1.872, 25.928], [2.34, 0.635, 16.647], [8.608, 1.879, 13.426], [2.31, 6.78, 20.874], [9.246, 3.024, 25.494], [0.492, 0.438, 24.395], [5.748, 4.274, 23.909], [0.496, 1.872, 25.922], [0.42, 0.519, 18.577], [0.439, 8.062, 21.826], [7.219, 9.595, 18.34], [9.241, 8.267, 25.488], [9.241, 9.205, 21.754], [3.987, 9.557, 25.863], [7.491, 7.115, 25.916], [3.919, 0.119, 22.299], [9.514, 2.561, 20.81], [4.093, 5.503, 22.296], [7.474, 8.176, 21.94], [7.492, 5.683, 24.389], [7.5, 1.523, 20.694], [7.521, 0.192, 22.286], [2.346, 10.427, 20.289], [5.76, 9.388, 21.785], [1.822, 2.512, 21.287], [2.221, 8.997, 21.841], [3.989, 7.117, 25.915], [3.992, 4.312, 25.861], [2.324, 4.436, 21.669], [0.496, 1.253, 20.497], [0.488, 9.558, 25.86], [3.99, 5.686, 24.389], [7.59, 6.808, 20.392], [7.529, 5.522, 22.238], [7.496, 1.87, 25.93], [3.993, 0.438, 24.401], [0.494, 4.313, 25.857], [5.611, 8.278, 17.922], [5.746, 9.525, 23.911], [2.243, 6.805, 24.091], [5.746, 3.021, 25.496], [2.245, 1.553, 24.107], [0.438, 0.114, 22.178], [5.742, 6.799, 24.099], [9.177, 5.506, 20.227], [2.24, 9.528, 23.905], [9.244, 4.278, 23.906], [2.245, 3.024, 25.491], [5.745, 1.55, 24.114], [3.9, 1.472, 20.703], [7.373, 3.018, 22.0], [9.243, 1.553, 24.11], [7.494, 0.436, 24.402], [0.475, 5.173, 22.245], [9.049, 0.105, 20.233], [5.896, 5.596, 20.342], [2.241, 8.269, 25.485], [4.088, 8.15, 21.794], [5.711, 4.16, 21.759], [0.491, 5.688, 24.384], [7.497, 4.311, 25.864], [9.236, 9.528, 23.909], [9.158, 4.272, 21.798], [0.426, 6.722, 19.891], [0.492, 7.117, 25.911], [4.528, 5.002, 16.13], [0.037, 9.146, 14.608], [6.443, 2.945, 17.983], [2.567, 3.92, 18.48], [10.259, 2.828, 11.673], [0.164, 6.337, 17.568], [5.606, 6.55, 16.308], [0.98, 3.472, 17.474], [4.169, 2.913, 22.006], [4.23, 6.66, 20.38], [9.226, 7.989, 20.048], [0.544, 4.718, 16.087], [7.692, 4.347, 18.161], [0.544, 1.073, 14.583], [1.402, 8.328, 19.064], [3.965, 9.547, 18.238], [2.964, 2.164, 18.971], [6.757, 0.188, 15.519], [8.539, 7.079, 15.788], [2.735, 5.174, 16.818], [9.718, 8.919, 17.459], [10.323, 7.658, 16.151], [8.844, 10.426, 18.121], [7.867, 1.744, 18.659], [2.125, 9.829, 18.252], [1.268, 4.742, 19.699], [6.107, 1.556, 16.752], [5.568, 0.887, 14.224], [1.747, 10.218, 15.197], [4.561, 3.798, 17.668], [6.367, 4.192, 16.074], [5.83, 2.811, 19.847], [7.924, 9.932, 14.085], [9.587, 0.219, 13.683], [5.887, 9.214, 16.098], [7.258, 6.845, 18.216], [4.13, 6.924, 18.556], [1.663, 8.754, 16.501], [7.585, 5.657, 16.726], [10.314, 0.275, 11.905], [0.759, 6.373, 15.088], [3.634, 4.677, 20.012]]}, "structure_after_r2SCAN": {"cell_angstrom": [10.5, 10.5, 31.0], "elements": "O O Si O Si O O O O O Si Si O O O O O O O Si O O Si O O O O O Si O O O O Si O Si O Si O O Si O O O Si O O O Si O Si Si Si Si Si O O O O O O O O O Si Si Si Si O Si O Si O O O Hf O O O O O O O Hf Hf O O O O O Hf Hf O O O O O O Hf Hf O O Hf O Hf O O Hf Hf O Hf Hf O O Hf O Hf O O Hf O O O O O O Hf O Hf O O Hf O O O Hf O Hf Hf O O Hf Hf O Ta O Ta Ta O O O O O Ta O Ta O O O O O Ta O O O Ta Ta O Ta O O O Ta O O O O Ta O O O O Ta O O O", "tags": "111011001000011111000100110010101011101010011011010000000011000001111111212212121112222111212211112111111221122112221222212122221122111211222112111111111111111111111111111111111111111111", "positions_angstrom": [[2.702, 3.746, 11.946], [10.199, 4.67, 9.316], [2.35, 0.307, 9.286], [2.556, 7.418, 8.539], [3.133, 3.448, 13.473], [9.163, 0.502, 15.811], [2.048, 0.667, 7.712], [3.734, 3.728, 5.779], [1.407, 9.561, 9.693], [0.396, 8.59, 7.495], [4.088, 7.032, 8.189], [5.14, 9.681, 6.66], [4.251, 5.845, 7.102], [3.768, 1.976, 13.484], [1.845, 3.607, 14.417], [7.875, 4.093, 12.238], [0.193, 7.294, 9.697], [0.772, 5.575, 11.531], [7.866, 5.01, 7.39], [4.957, 4.532, 6.463], [5.914, 10.472, 7.862], [8.267, 10.442, 9.058], [1.022, 4.642, 8.353], [4.654, 8.32, 7.399], [7.974, 1.912, 10.81], [6.27, 9.157, 10.045], [7.579, 8.41, 7.691], [7.849, 2.363, 8.129], [0.371, 1.524, 10.874], [9.134, 9.117, 5.618], [4.337, 4.418, 14.1], [1.551, 3.405, 7.441], [7.054, 4.364, 9.746], [1.189, 8.236, 8.843], [3.555, 9.94, 13.641], [10.172, 5.938, 10.38], [4.485, 8.328, 11.494], [7.139, 3.821, 8.209], [3.399, 6.097, 11.502], [9.204, 5.132, 5.247], [2.249, 5.049, 11.105], [6.347, 9.361, 5.585], [3.873, 10.435, 5.987], [2.224, 4.833, 9.472], [4.878, 9.682, 10.692], [7.524, 7.031, 5.504], [6.111, 6.036, 11.649], [1.931, 1.442, 10.391], [2.306, 0.413, 6.129], [3.844, 10.238, 9.563], [7.704, 5.474, 5.841], [7.001, 9.549, 8.685], [0.225, 5.644, 5.634], [2.143, 3.384, 5.899], [7.676, 8.526, 6.065], [5.615, 3.677, 7.68], [6.231, 4.824, 5.435], [2.024, 1.841, 5.395], [4.955, 6.672, 9.472], [10.135, 1.57, 9.417], [0.423, 7.21, 5.178], [0.58, 5.734, 7.228], [1.295, 9.807, 5.463], [1.266, 4.502, 5.07], [0.193, 8.676, 5.903], [4.78, 6.785, 11.078], [7.385, 5.17, 11.107], [8.525, 1.488, 9.336], [8.663, 6.151, 10.891], [8.685, 2.704, 12.059], [5.032, 0.421, 11.697], [4.614, 0.632, 13.237], [9.742, 6.491, 23.652], [9.628, 4.409, 15.636], [7.993, 9.243, 25.425], [6.246, 7.954, 25.046], [6.201, 0.157, 20.028], [2.747, 3.971, 23.462], [6.312, 7.866, 19.589], [4.497, 1.561, 25.484], [2.898, 0.414, 16.311], [8.696, 1.814, 13.411], [2.8, 6.507, 20.415], [9.749, 2.712, 25.05], [0.994, 0.127, 23.951], [6.251, 3.962, 23.465], [0.998, 1.561, 25.479], [0.873, 0.347, 18.118], [0.923, 7.775, 21.431], [7.63, 9.536, 17.382], [9.744, 7.955, 25.044], [9.726, 8.926, 21.307], [4.49, 9.245, 25.42], [7.994, 6.803, 25.472], [4.437, -0.169, 21.85], [9.998, 2.261, 20.412], [4.593, 5.242, 21.844], [7.959, 7.894, 21.51], [7.994, 5.372, 23.945], [7.992, 1.262, 20.257], [8.035, -0.088, 21.831], [2.813, 10.21, 19.888], [6.259, 9.115, 21.331], [2.31, 2.251, 20.866], [2.688, 8.689, 21.379], [4.492, 6.805, 25.471], [4.495, 4.0, 25.417], [2.812, 4.172, 21.252], [0.998, 1.007, 20.083], [0.99, 9.246, 25.416], [4.493, 5.374, 23.945], [8.088, 6.534, 19.965], [8.024, 5.234, 21.792], [7.999, 1.559, 25.486], [4.495, 0.127, 23.958], [0.996, 4.002, 25.413], [6.07, 8.022, 17.443], [6.248, 9.213, 23.467], [2.745, 6.493, 23.648], [6.249, 2.709, 25.052], [2.748, 1.241, 23.663], [0.904, -0.167, 21.723], [6.244, 6.487, 23.655], [9.673, 5.226, 19.796], [2.742, 9.217, 23.462], [9.747, 3.966, 23.462], [2.748, 2.713, 25.048], [6.248, 1.238, 23.67], [4.406, 1.201, 20.295], [7.863, 2.745, 21.564], [9.745, 1.242, 23.666], [7.996, 0.124, 23.958], [0.966, 4.886, 21.824], [9.469, -0.206, 19.711], [6.382, 5.342, 19.907], [2.744, 7.957, 25.041], [4.581, 7.88, 21.305], [6.204, 3.889, 21.325], [0.994, 5.376, 23.94], [7.999, 3.999, 25.42], [9.739, 9.216, 23.465], [9.655, 3.996, 21.36], [0.909, 6.454, 19.417], [0.995, 6.806, 25.467], [4.964, 4.872, 15.819], [0.404, 9.027, 14.369], [6.894, 2.773, 17.591], [3.022, 3.626, 18.092], [10.282, 2.851, 11.642], [0.63, 6.136, 17.235], [6.129, 6.371, 15.885], [1.39, 3.217, 17.133], [4.66, 2.645, 21.584], [4.721, 6.394, 19.919], [9.719, 7.705, 19.64], [0.974, 4.561, 15.84], [8.156, 4.168, 17.779], [0.953, 0.962, 14.401], [1.878, 8.145, 18.728], [4.454, 9.265, 17.942], [3.459, 1.864, 18.562], [7.088, -0.186, 15.38], [9.003, 6.901, 15.392], [3.143, 4.94, 16.514], [10.122, 8.718, 17.122], [10.772, 7.528, 15.72], [9.401, 10.338, 17.62], [8.372, 1.56, 18.227], [2.65, 9.624, 17.879], [1.74, 4.456, 19.321], [6.55, 1.352, 16.443], [5.963, 0.628, 14.075], [2.146, 10.085, 14.871], [4.986, 3.557, 17.264], [6.784, 4.009, 15.727], [6.305, 2.577, 19.444], [8.246, 9.615, 13.961], [9.768, 0.242, 13.736], [5.896, 8.947, 15.643], [7.758, 6.667, 17.801], [4.655, 6.603, 18.067], [2.093, 8.584, 16.172], [8.06, 5.458, 16.324], [10.419, 0.313, 11.905], [1.199, 6.204, 14.762], [4.117, 4.412, 19.584]]}, "run_times": ["melt and quench of 2 cells with the learned potential PET-MAD, 64 runs (186 atoms): 2,757 to 5,511 s each on 4 vCPUs (AMD EPYC, Intel Xeon).", "r²SCAN relaxation, 128 runs (186 atoms): 140 to 1,916 s each on 16 vCPUs (AMD EPYC, Intel Xeon).", "HSE06 single point, 4 runs (186 atoms): 699 to 1,373 s each on 16 vCPUs (AMD EPYC, Intel Xeon)."]}